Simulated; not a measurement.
{"formula": "Zr4VRu5", "space_group": "P4/mmm", "property": "magnetic moments under pressure", "method": {"name": "r²SCAN, from cells of slightly less and more volume with the shape and atoms relaxed, at 0 K", "program": "dft", "known_error": "In our tests of r²SCAN on three strongly magnetic metals, the net moment's fall with pressure was within 12% of the measured one in two of them, but three times too small in YFe₂, and in 29 crystals whose d ln m/d ln V was 1 or more, another meta-GGA found no magnetic order in half, and typically differed by a factor of two in the rest."}, "notes": ["The remaining notes are on the crystal's structure and ground state.", "r²SCAN can give a metal moments that are too large, or that the real one lacks, and can choose the wrong order."], "values": {"log_moment_slope_with_log_volume": 1.84, "hydrostatic_bulk_modulus_GPa": 198}, "structure": {"cell": {"a": 3.223, "c": 15.943}, "sites": [["Zr", "2g", 0, 0, 0.1906], ["Zr", "2g", 0, 0, 0.3969], ["V", "1a", 0, 0, 0], ["Ru", "1d", 0.5, 0.5, 0.5], ["Ru", "2h", 0.5, 0.5, 0.0888], ["Ru", "2h", 0.5, 0.5, 0.2943]], "relaxed_in": "r²SCAN", "starting_structure": "a guess, made by putting other elements into a known structure and scaling its cell"}, "ground_state": {"method": "r²SCAN", "program": "dft", "energy_above_hull_meV_per_atom": 53, "magnetic_order": "antiferromagnetic"}, "notes_on_the_results": {"notes": ["With 2% less and more volume (steps of 0.02 in ln V), and the shape and atoms relaxed, in the same magnetic order, the pressure changes by +4.12 and −3.79 GPa, which is a bulk modulus of 198 GPa. Each 1% of volume changes a by 0.34% and c by 0.33%.", "The integral of the spin density's size, which is 0.15 μB per atom, changes by −3.60% when squeezed and by +3.75% when stretched, so d ln m/d ln V is 1.84."]}, "run_times": {"this_property": ["r²SCAN relaxation in a fixed cell, 6 runs (20 atoms, 256 k-points, spin-polarised): from 54 s (1 step) to 96 s (3 steps) on 16 vCPUs, summing to 7.6 min."]}}